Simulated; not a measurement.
{"formula": "Fe6Ge2N", "space_group": "P4/mmm", "property": "magnetocrystalline anisotropy and orbital moments", "method": {"name": "r²SCAN with spin–orbit coupling, in the projected form, by second variation, summed by tetrahedra, without the spins' canting", "program": "dft", "known_error": "On 20 ferromagnetic metals in our tests, given their measured structures and orders, it had the measured easy direction for 16 and the anisotropy constant within a factor of two for 10, but another order can reverse its sign. r²SCAN has no unique form for spins that can tilt. On 60 random magnets with small cells, in the DFT code but with smearing, older PAW data and coarser k-meshes, the spin–orbit part in its multicollinear form, which we trust less, differed from the projected form's by a median of 21%, and had the other sign for 6."}, "notes": ["In the calculated order, spins are parallel out to 2.70 Å, and opposed in all of the Fe2–Fe3 pairs at 2.75 Å and in none of the Fe3–Fe3 pairs at 3.26 Å. An element's sites are numbered as they come in the structure. The real crystal's pattern can be another.", "The anisotropy is for 0 K, and includes the dipolar energy. We haven't tested the orbital moments against measurements.", "The remaining notes are on the crystal's structure and ground state.", "r²SCAN can give a metal moments that are too large, or that the real one lacks, and can choose the wrong order."], "caution": "The crystal's structure or ground state is in some doubt; see the notes after the results.", "structure": {"cell": {"a": 3.824, "c": 7.221}, "sites": [["Fe", "2e", 0, 0.5, 0.5], ["Fe", "2f", 0, 0.5, 0], ["Fe", "2g", 0, 0, 0.2744], ["Ge", "2h", 0.5, 0.5, 0.2627], ["N", "1a", 0, 0, 0]], "relaxed_in": "r²SCAN", "starting_structure": "a calculated one from the Alexandria database"}, "values": {"anisotropy_constant_MJ_per_m3": -0.41, "anisotropy_energy_meV_per_magnetic_atom": -0.045, "easy_plane_at_right_angles_to": "c", "direction_is_clear_of_the_k_point_error": true, "field_that_turns_it_out_of_the_plane_T": 1.5, "spin_magnetisation_T": 0.7, "orbital_moments_μB": {"spins along c": {"Fe1": 0.06, "Fe2": 0.02, "Fe3": 0.064, "N": 0.006}, "spins along a": {"Fe1": 0.056, "Fe2": 0.062, "Fe3": 0.051, "N": -0.001}}}, "ground_state": {"method": "r²SCAN", "program": "dft", "energy_above_hull_meV_per_atom": 87, "magnetic_order": "ferrimagnetic", "kind_of_order_is_decided_in_this_method": false}, "notes_on_the_results": {"notes": ["Spin–orbit coupling is added to the collinear state by second variation. In r²SCAN the spin moments within atomic spheres are Fe1 2.75, Fe2 −2.15, Fe3 2.64 μB.", "The spins lie in the plane at right angles to c. Along c they cost 0.045 meV per magnetic atom more, so K = −0.41 MJ/m³, to within about 0.02 from the k-points and how they are summed.", "In meV per magnetic atom, the energy along a less that along c is made of +0.042 from spin–orbit coupling in second variation with smearing, −0.005 from removing the smearing and −0.083 from the dipolar fields between the atoms (without a sample's shape). Half the change in each element's spin–orbit energy is Fe +0.047, Ge −0.002, N −0.002. That splits what two elements cause together equally between them, and would add up to the first part if second order were exact.", "Orbital moments are means over a site's atoms, projected on orthogonalised (Löwdin) atomic orbitals, in second variation, and positive where parallel to the atom's spin.", "As a magnet it has no easy axis, and so no magnetic hardness.", "The dipolar part is summed over the spin density of the run without spin–orbit coupling. It leaves out each atom's field on itself, taking an atom to be all the points that lie nearest to it.", "In its projected form, r²SCAN sees the spin density only along the direction that is being tested, so a tilt of the spins away from that direction has no exchange field. Symmetry lets the spins cant when they lie along some of these directions. The projected form leaves out the energy of that canting, which can exceed the whole anisotropy, and reverse its sign.", "The finest k-mesh has 3,456 points. The directions' energies are summed on it by tetrahedra, which have no smearing but converge more slowly with the k-mesh. The density, the spin and orbital moments and the elements' shares have a Gaussian smearing of 0.1 eV. The PAW data and the cutoff, of 561 eV, are the defaults of the DFT code.", "The remaining notes are on the crystal's structure and ground state.", "The magnetic order is undecided, since the lowest states are too close to rank with confidence."]}, "run_times": {"this_property": ["r²SCAN single point (9 atoms, 432 k-points, spin-polarised): 13 s on 4 vCPUs (Intel Xeon).", "NumPy and SciPy, dipolar sum over the spin density: 3 s on 4 vCPUs (Intel Xeon).", "r²SCAN single point with force-theorem magnetic anisotropy, continued from the converged state (9 atoms, 432 k-points, 3,456-point k-mesh for the non-self-consistent bands, spin-polarised): 1.9 min on 4 vCPUs (Intel Xeon).", "Together these used 8.9 vCPU-minutes."]}}